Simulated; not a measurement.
{"material": "amorphous SiO₂/largely crystalline HfO₂ with an oxide layer of 75% Rb and 25% Ti", "family": "dipole layers between amorphous silica and largely crystalline hafnia", "design": {"dopant": "Ti", "codopant": "Rb", "share": 75}, "added_cations_1e14_per_cm2": {"Rb": 5.44, "Ti": 1.81}, "method": "Learned potentials made this structure. NEP89 quenched the two films, and PET-MAD relaxed them, and then, with every mass set to 25 u, melted the middle of the stack at 5000 K, held it at 3200 K for 4.5 ps, cooled it to 1400 K in 9 ps and then to 100 K, and relaxed it. r²SCAN at 500 eV (PAW, Γ point, dipole correction) then relaxed it for up to 12 steps, towards 0.12 eV/Å. Atoms tagged 0 stayed where the potentials put them, and those tagged 2 moved as one body. The undoped stacks' and crystalline oxides' values were calculated beforehand in the DFT code, with the same PAW files. A threshold shift is the vacuum step of a blank, which is the same stack with a layer of HfO₂, less this stack's.", "check_against_measurements": "This method missed its check: for six elements, differences between mean shifts were 0.32 V off, where 0.25 was allowed and predicting no change gives 0.44. That supports a large change's direction, and not its size. The other quantities are unchecked. No measured shift was compared for Rb. Measured with Ti alone, in other stacks: about +0.25 V for 1 nm of its oxide (Maeng et al., Applied Physics Letters 96, 082905, 2010).", "limits": "There is no silicon channel, gate metal or fixed charge, and the layer was put at the interface by hand. The potentials have no explicit long-range electrostatics. PET-MAD's energies favour large dipoles more than r²SCAN's do, so it probably exaggerates differences between layers. The slab's free faces can set its gap. The melt's height is fixed by an assumed volume for each oxide, which the added thickness mostly repeats.", "note": "This is one small glass. Its step scatters from glass to glass by 0.6 to 1.2 V, depending on the layer, so only the mean of many is a prediction. A state's shares are as the DFT code divides it among the atoms, and another division would give other shares.", "zero_of_the_shifts": "The blank only adds HfO₂ to HfO₂, which should shift nothing, yet its vacuum step lies 0.26 ± 0.05 V from that of the stack with no layer, for an unknown cause. So the zero of these shifts is unsure by about that much, and those from the blank were mostly more negative than the measured ones.", "threshold_shift_of_all_cells_V": {"mean": -1.564, "standard_error": 0.106, "cells": 126, "mean_from_the_stack_with_no_layer": -1.302}, "r2SCAN": {"vacuum_step_hafnia_less_silica_eV": 0.702, "slab_gap_eV": 3.564, "highest_filled_state_shares": {"O": 0.95, "Si": 0.02, "Hf": 0.02, "Ti": 0.0, "Rb": 0.01}, "lowest_empty_state_shares": {"O": 0.67, "Si": 0.28, "Hf": 0.01, "Ti": 0.01, "Rb": 0.04}, "threshold_shift_V": -2.557, "largest_force_left_eV_per_angstrom": 0.105, "dopants": {"Rb": {"effective_coordination_number": 5.82, "oxygen_bond_angstrom": 2.932, "share_of_its_oxygens_on_Si": 0.69, "share_of_its_oxygens_on_Hf": 0.31}, "Ti": {"effective_coordination_number": 4.32, "oxygen_bond_angstrom": 1.869, "share_of_its_oxygens_on_Si": 0.25, "share_of_its_oxygens_on_Hf": 0.62}}, "Si_O_Si_bridges": 45, "oxygens_on_one_Si": 6, "O_O_bonds": 0}, "structure_from_the_learned_potentials": {"cell_angstrom": [10.5, 10.5, 29.0], "elements": "O O O O O O O O O O Si O O Si O Si O Si Si Si O O Si O Si Si O O O O O O O O O Si Si Si Si O O O O Si Si Si Si O O O O O O Si O Si Si Si O Si Si O O O Si O O O O O O O Hf O O Hf O O O Hf Hf O Hf O Hf Hf Hf Hf O Hf O O Hf O O O Hf Hf Hf O O O O O O O O O O O O Hf Hf O Hf Hf O O O Hf O O Hf O O O O O Hf O O O O O O Hf O O Hf O O O O Hf O Ti Rb O O Rb O Rb O O Rb O Rb Rb Ti", "tags": "000000101001100110010111001110000001011111110011010100101011101010111111111211222211112211212122112222211112221211221211111121212122122122112222111111111111111", "positions_angstrom": [[5.554, 1.892, 6.122], [6.562, 4.452, 5.614], [10.26, 9.547, 7.559], [0.335, 1.472, 8.678], [4.855, 10.169, 7.486], [3.696, 0.195, 5.146], [9.26, 4.448, 11.98], [0.95, 10.071, 5.232], [1.45, 8.712, 12.121], [6.982, 8.707, 7.587], [5.445, 3.518, 6.416], [3.511, 7.392, 13.733], [5.456, 8.404, 12.304], [2.313, 3.588, 6.05], [0.058, 5.784, 7.825], [4.227, 6.435, 9.437], [0.913, 6.056, 12.356], [0.138, 5.9, 6.21], [1.889, 1.726, 8.282], [4.378, 7.101, 12.41], [4.656, 7.613, 8.392], [2.785, 5.806, 8.873], [0.455, 7.447, 11.622], [7.958, 4.051, 9.775], [2.177, 0.62, 5.606], [10.296, 10.442, 8.888], [6.638, 3.736, 12.023], [2.218, 0.797, 11.836], [8.446, 2.002, 11.346], [8.821, 9.131, 5.529], [3.919, 3.954, 5.958], [5.776, 3.847, 8.006], [0.394, 7.495, 5.861], [2.238, 0.575, 7.214], [6.264, 9.827, 5.346], [5.809, 9.74, 11.412], [7.304, 8.705, 5.974], [3.488, 1.511, 11.073], [1.126, 5.785, 9.182], [9.495, 7.874, 11.992], [8.878, 10.449, 9.702], [5.708, 5.636, 9.63], [3.8, 7.06, 10.881], [5.39, 2.545, 15.288], [7.601, 5.665, 6.056], [6.919, 4.729, 8.81], [8.676, 0.416, 11.273], [4.899, 5.533, 12.576], [7.612, 5.646, 7.678], [6.939, 2.262, 15.132], [9.173, 5.46, 5.61], [10.09, 0.177, 12.082], [2.057, 3.175, 7.597], [10.387, 9.056, 6.017], [0.913, 9.897, 9.928], [5.102, 0.3, 6.002], [5.078, 3.892, 12.46], [5.566, 8.991, 8.352], [1.089, 3.46, 12.775], [1.086, 10.18, 11.524], [8.084, 3.564, 11.341], [7.103, 7.134, 5.519], [4.809, 3.335, 13.934], [1.957, 2.213, 5.183], [0.457, 4.539, 11.854], [1.336, 4.87, 5.7], [5.975, 9.33, 9.854], [0.765, 4.55, 10.191], [4.733, 0.457, 11.393], [0.699, 7.139, 9.99], [2.963, 1.627, 9.522], [7.321, 10.215, 11.876], [4.918, 3.074, 18.423], [9.982, 1.648, 18.244], [6.714, 6.915, 18.158], [1.361, 7.212, 22.322], [1.684, 7.594, 16.241], [8.35, 6.949, 20.209], [8.361, 5.847, 23.798], [10.112, 4.548, 23.427], [4.864, 1.963, 22.325], [4.864, 5.844, 23.794], [10.138, 5.536, 19.692], [8.324, 1.689, 20.222], [1.296, 2.946, 18.399], [8.394, 8.242, 18.654], [6.61, 9.796, 23.424], [6.614, 4.551, 23.425], [8.42, 4.411, 20.07], [6.569, 0.335, 19.687], [6.61, 8.324, 22.032], [1.309, 4.406, 19.958], [1.36, 1.962, 22.326], [1.296, 6.94, 20.111], [1.36, 8.652, 23.847], [8.359, 0.594, 23.801], [5.008, 8.113, 18.363], [10.125, 0.267, 19.683], [10.109, 9.798, 23.425], [3.112, 3.073, 22.04], [10.112, 3.074, 22.039], [8.358, 8.653, 23.844], [4.865, 3.404, 23.851], [2.717, 9.769, 17.745], [4.773, 9.66, 19.676], [5.001, 6.965, 20.155], [4.863, 4.474, 19.888], [4.858, 0.594, 23.797], [10.112, 8.323, 22.035], [3.111, 8.325, 22.035], [1.577, 2.051, 16.415], [8.361, 7.212, 22.32], [3.059, 5.556, 19.704], [10.025, 6.92, 18.187], [4.86, 7.212, 22.32], [3.112, 4.548, 23.427], [1.389, 1.688, 20.064], [1.362, 5.843, 23.795], [10.026, 9.392, 18.064], [6.644, 5.566, 19.734], [10.083, 4.117, 18.082], [2.989, 4.168, 18.177], [1.3, 8.161, 18.33], [3.161, 7.102, 18.396], [8.362, 3.405, 23.851], [4.66, 8.171, 16.315], [10.109, 5.795, 21.839], [6.634, 1.719, 18.245], [8.362, 1.961, 22.326], [4.874, 1.679, 20.192], [1.361, 3.401, 23.854], [3.104, 0.546, 21.84], [4.912, 3.56, 16.452], [3.111, 5.797, 21.84], [10.107, 0.545, 21.841], [3.082, 0.302, 19.674], [4.861, 8.652, 23.848], [6.608, 0.546, 21.84], [8.365, 2.964, 18.648], [6.748, 9.411, 18.11], [1.358, 0.593, 23.799], [6.613, 5.796, 21.837], [6.614, 3.074, 22.037], [3.11, 9.799, 23.425], [8.374, 9.684, 20.047], [3.087, 8.293, 15.387], [9.798, 2.381, 14.567], [4.083, 2.993, 11.491], [2.444, 9.965, 15.083], [8.277, 7.471, 9.774], [1.365, 9.622, 19.868], [6.536, 5.588, 15.666], [4.44, 1.216, 15.565], [6.771, 4.213, 18.195], [6.611, 10.056, 15.374], [3.342, 1.642, 18.172], [2.422, 4.65, 15.031], [10.251, 8.74, 14.589], [2.832, 0.765, 16.415]]}, "structure_after_r2SCAN": {"cell_angstrom": [10.5, 10.5, 29.0], "elements": "O O O O O O O O O O Si O O Si O Si O Si Si Si O O Si O Si Si O O O O O O O O O Si Si Si Si O O O O Si Si Si Si O O O O O O Si O Si Si Si O Si Si O O O Si O O O O O O O Hf O O Hf O O O Hf Hf O Hf O Hf Hf Hf Hf O Hf O O Hf O O O Hf Hf Hf O O O O O O O O O O O O Hf Hf O Hf Hf O O O Hf O O Hf O O O O O Hf O O O O O O Hf O O Hf O O O O Hf O Ti Rb O O Rb O Rb O O Rb O Rb Rb Ti", "tags": "000000101001100110010111001110000001011111110011010100101011101010111111111211222211112211212122112222211112221211221211111121212122122122112222111111111111111", "positions_angstrom": [[5.554, 1.892, 6.122], [6.562, 4.452, 5.614], [10.26, 9.547, 7.559], [0.335, 1.472, 8.678], [4.855, 10.169, 7.486], [3.696, 0.195, 5.146], [9.352, 4.397, 11.922], [0.95, 10.071, 5.232], [1.474, 8.673, 12.081], [6.982, 8.707, 7.587], [5.445, 3.518, 6.416], [3.633, 7.29, 13.662], [5.538, 8.34, 12.216], [2.313, 3.588, 6.05], [0.058, 5.784, 7.825], [4.227, 6.421, 9.41], [0.965, 6.01, 12.326], [0.138, 5.9, 6.21], [1.889, 1.726, 8.282], [4.47, 7.029, 12.344], [4.656, 7.613, 8.392], [2.789, 5.816, 8.822], [0.478, 7.403, 11.629], [8.036, 4.06, 9.693], [2.177, 0.62, 5.606], [10.296, 10.442, 8.888], [6.717, 3.721, 11.85], [2.233, 0.765, 11.812], [8.537, 1.98, 11.21], [8.821, 9.131, 5.529], [3.919, 3.954, 5.958], [5.776, 3.847, 8.006], [0.394, 7.495, 5.861], [2.238, 0.575, 7.214], [6.264, 9.827, 5.346], [5.834, 9.725, 11.393], [7.304, 8.705, 5.974], [3.502, 1.48, 11.048], [1.139, 5.783, 9.162], [9.52, 7.811, 12.036], [8.885, 10.396, 9.692], [5.719, 5.635, 9.613], [3.804, 7.021, 10.854], [5.814, 2.238, 14.887], [7.601, 5.665, 6.056], [6.919, 4.729, 8.81], [8.701, 0.394, 11.256], [4.982, 5.456, 12.464], [7.612, 5.646, 7.678], [7.324, 1.981, 14.505], [9.173, 5.46, 5.61], [10.114, 0.136, 12.058], [2.057, 3.175, 7.597], [10.387, 9.056, 6.017], [0.928, 9.878, 9.901], [5.102, 0.3, 6.002], [5.172, 3.829, 12.32], [5.566, 8.991, 8.352], [1.229, 3.404, 12.664], [1.109, 10.14, 11.498], [8.183, 3.534, 11.249], [7.103, 7.134, 5.519], [5.011, 3.174, 13.759], [1.957, 2.213, 5.183], [0.545, 4.496, 11.803], [1.336, 4.87, 5.7], [6.006, 9.349, 9.83], [0.822, 4.526, 10.142], [4.736, 0.418, 11.373], [0.692, 7.116, 9.988], [2.966, 1.59, 9.5], [7.34, 10.217, 11.854], [5.534, 2.662, 18.126], [10.605, 1.255, 17.911], [7.326, 6.51, 17.809], [1.979, 6.793, 21.984], [2.099, 7.265, 16.025], [8.951, 6.532, 19.871], [8.979, 5.427, 23.46], [10.73, 4.128, 23.089], [5.482, 1.544, 21.987], [5.482, 5.424, 23.456], [10.736, 5.129, 19.38], [8.944, 1.263, 19.879], [1.91, 2.582, 18.119], [8.993, 7.84, 18.337], [7.228, 9.377, 23.086], [7.232, 4.131, 23.087], [9.031, 3.994, 19.762], [7.184, -0.078, 19.343], [7.228, 7.904, 21.694], [1.917, 4.013, 19.641], [1.978, 1.542, 21.988], [1.913, 6.53, 19.793], [1.978, 8.233, 23.509], [8.977, 0.175, 23.463], [5.631, 7.709, 18.004], [10.727, -0.124, 19.354], [10.727, 9.378, 23.087], [3.73, 2.654, 21.702], [10.73, 2.654, 21.701], [8.976, 8.234, 23.506], [5.483, 2.984, 23.513], [3.301, 9.363, 17.294], [5.37, 9.26, 19.291], [5.602, 6.552, 19.801], [5.484, 4.063, 19.575], [5.476, 0.175, 23.459], [10.73, 7.904, 21.697], [3.729, 7.905, 21.697], [2.144, 1.854, 16.087], [8.979, 6.792, 21.982], [3.69, 5.173, 19.376], [10.625, 6.526, 17.888], [5.478, 6.792, 21.982], [3.73, 4.128, 23.089], [1.999, 1.285, 19.746], [1.98, 5.423, 23.457], [10.622, 9.006, 17.744], [7.253, 5.162, 19.405], [10.683, 3.738, 17.759], [3.611, 3.785, 17.875], [1.873, 7.752, 18.062], [3.762, 6.718, 18.051], [8.98, 2.985, 23.513], [5.227, 7.858, 15.995], [10.727, 5.375, 21.501], [7.264, 1.303, 17.894], [8.98, 1.542, 21.989], [5.486, 1.26, 19.834], [1.979, 2.982, 23.516], [3.722, 0.126, 21.502], [5.531, 3.142, 16.183], [3.729, 5.377, 21.502], [10.725, 0.126, 21.504], [3.693, -0.1, 19.344], [5.479, 8.232, 23.51], [7.226, 0.126, 21.502], [8.982, 2.57, 18.345], [7.368, 9.014, 17.761], [1.976, 0.174, 23.461], [7.231, 5.376, 21.499], [7.232, 2.655, 21.7], [3.728, 9.38, 23.087], [8.978, 9.27, 19.721], [3.492, 8.157, 15.371], [10.254, 2.092, 14.481], [4.13, 2.966, 11.371], [2.75, 9.751, 14.823], [8.285, 7.462, 9.818], [1.994, 9.239, 19.524], [7.146, 5.177, 15.345], [4.915, 0.871, 15.122], [7.386, 3.802, 17.88], [7.124, 9.749, 15.033], [3.898, 1.247, 17.836], [2.756, 4.562, 14.975], [10.647, 8.618, 14.719], [3.335, 0.52, 16.059]]}, "run_times": ["melt and quench of 2 cells with the learned potential PET-MAD, 64 runs (159 atoms): 2,963 to 5,869 s each on 4 vCPUs (AMD EPYC, Intel Xeon).", "r²SCAN relaxation, 126 runs (159 atoms): 98 to 1,283 s each on 16 vCPUs (AMD EPYC, Intel Xeon).", "HSE06 single point, 4 runs (159 atoms): 597 to 708 s each on 16 vCPUs (AMD EPYC)."]}